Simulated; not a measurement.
{"formula": "Y3ZnTe2", "space_group": "Immm", "property": "electric field gradients and quadrupole couplings", "method": {"name": "r²SCAN+rVV10", "program": "dft", "known_error": "In our tests on 74 crystals, 83 quadrupole couplings of various elements lay typically 10% from the measured ones, and within 25% four times in five, though small ones can be far off."}, "notes": ["The gradients are for atoms at rest. Vzz is the tensor's principal value of largest size. A coupling is the size of eQVzz/h, for the isotope's tabulated quadrupole moment Q (Stone, IAEA, INDC(NDS)-0833, 2021). A site's number counts its element's sites in the structure's order.", "Spin–orbit coupling is left out, which can move the gradients at and beside Te. In our tests it moved some heavy elements' by next to nothing, and Bi's in Bi₂Se₃ by over half."], "caution": "Some of these results are doubtful; see the notes after them.", "values": {"sites": {"Y1": {"Vzz_1e21_V_per_m2": -5.69, "asymmetry": 0.28}, "Y2": {"Vzz_1e21_V_per_m2": -1.32, "asymmetry": 0.17}, "Zn": {"Vzz_1e21_V_per_m2": 4.68, "asymmetry": 0.77, "Vzz_axis": "along a", "isotope": "67Zn", "quadrupole_coupling_size_MHz": 13.8, "highest_NQR_line_MHz": 3.79}, "Te": {"Vzz_1e21_V_per_m2": 3.51, "asymmetry": 0.59}}}, "structure": {"cell": {"a": 4.146, "b": 6.071, "c": 13.224}, "sites": [["Y", "2a", 0, 0, 0], ["Y", "4i", 0, 0, 0.347], ["Zn", "2d", 0.5, 0, 0.5], ["Te", "4j", 0.5, 0, 0.173]], "relaxed_in": "r²SCAN+rVV10", "starting_structure": "a calculated one from the Alexandria database"}, "ground_state": {"method": "r²SCAN+rVV10", "program": "dft", "energy_above_hull_meV_per_atom": 52, "magnetic_order": "none"}, "notes_on_the_results": {"notes": ["At Y1, Y2 and Te, a coarser mesh of k-points may change the gradient by up to a quarter, or by 0.04 × 10²¹ V/m² where it is small."]}, "run_times": {"this_property": ["r²SCAN+rVV10 single point with electric field gradients, 2 runs (6 atoms): 11 s (1,125 k-points) and 23 s (2,560 k-points) on 16 vCPUs."]}}